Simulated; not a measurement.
{"formula": "NbNiRuRh", "space_group": "Pmmm", "property": "electric field gradients and quadrupole couplings", "method": {"name": "r²SCAN", "program": "our DFT code", "known_error": "In our tests on 74 crystals, none a known magnet or with a U, 83 quadrupole couplings lay typically 10% from the measured ones, but small ones can be far off, and in four salts with nearly degenerate d orbitals Fe's Mössbauer splittings were mostly 1.6 to 3 times too large."}, "notes": ["The gradients are for atoms at rest. Vzz is the tensor's principal value of largest size. A coupling is the size of eQVzz/h, for the isotope's tabulated quadrupole moment Q (Stone, IAEA, INDC(NDS)-0833, 2021).", "The gradient at Ni is less sure than the known error says. In our repeats of gradients over 0.3 × 10²¹ V/m² that passed our other checks, our DFT code's and VASP's sizes differed by over a quarter at 17 of 48 sites of Ni and 12 of 44 of Ir, against 4% of all others.", "The gradients are those of the magnetic state, whose order, uneven filling of the orbitals or slight distortion can give a site a gradient or an asymmetry that the structure's symmetry forbids. Where it makes a site's atoms differ, the largest is given. An NQR line leaves out the hyperfine field of that order, which would split it."], "caution": "Some of these results are doubtful; see the notes after them.", "structure": {"cell": {"a": 3.678, "b": 3.819, "c": 3.904}, "sites": [["Nb", "1a", 0, 0, 0], ["Ni", "1g", 0, 0.5, 0.5], ["Ru", "1f", 0.5, 0.5, 0], ["Rh", "1d", 0.5, 0, 0.5]], "relaxed_in": "r²SCAN", "starting_structure": "a calculated one from the Alexandria database"}, "values": {"sites": {"Nb": {"Vzz_1e21_V_per_m2": -0.61, "asymmetry": 0.35, "Vzz_axis": "along a", "isotope": "93Nb", "quadrupole_coupling_size_MHz": 4.75, "highest_NQR_line_MHz": 0.783}, "Ni": {"Vzz_1e21_V_per_m2": -0.32, "asymmetry": 0.48, "isotope": "61Ni", "quadrupole_coupling_size_MHz": 1.26, "highest_NQR_line_MHz": 0.654}, "Ru": {"Vzz_1e21_V_per_m2": -5.05, "asymmetry": 0.79, "isotope": "101Ru", "quadrupole_coupling_size_MHz": 56.2, "highest_NQR_line_MHz": 15.4}, "Rh": {"Vzz_1e21_V_per_m2": 4.24, "asymmetry": 0.61}}}, "ground_state": {"method": "r²SCAN", "program": "our DFT code", "energy_above_hull_meV_per_atom": 14, "magnetic_order": "ferromagnetic", "kind_of_order_is_decided_in_this_method": false}, "notes_on_the_results": {"notes": ["By Löwdin's projections, Nb's d orbitals hold 4.22 electrons, and dxy + dx²−y² − (dxz + dyz)/2 − dz² is −0.03, with z along the axis of Vzz. These counts move charge from anions to cations, so they compare only between sites with like neighbours, and to about 0.03 electron. A positive imbalance makes Vzz more positive, but uneven p orbitals, which aren't counted, often outweigh it.", "At Ni, Ru and Rh, a coarser mesh of k-points may change the gradient by up to a quarter, or by 0.04 × 10²¹ V/m² where it is small.", "The remaining notes are on the crystal's structure and ground state.", "The magnetic order is undecided, since the lowest states are too close to rank with confidence. DFT often gives a metal weak moments that the real one lacks, so this one's may not be real."]}, "run_times": {"this_property": ["Our DFT code, r²SCAN single point with electric field gradients, 2 runs (4 atoms, spin-polarised): 93 s (7,200 k-points) and 3.9 min (18,480 k-points) on 16 vCPUs (AMD EPYC).", "Our DFT code, r²SCAN single point (4 atoms, 3,744 k-points, spin-polarised): 53 s on 16 vCPUs (AMD EPYC).", "Together these used 1.7 vCPU-hours."]}}